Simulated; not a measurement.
{"material": "amorphous SiO₂/largely crystalline HfO₂ with an oxide layer of 75% Ta and 25% B", "family": "dipole layers between amorphous silica and largely crystalline hafnia", "design": {"dopant": "Ta", "codopant": "B", "share": 25}, "added_cations_1e14_per_cm2": {"B": 1.81, "Ta": 5.44}, "method": "Learned potentials made this structure. NEP89 quenched the two films, and PET-MAD relaxed them, and then, with every mass set to 25 u, melted the middle of the stack at 5000 K, held it at 3200 K for 4.5 ps, cooled it to 1400 K in 9 ps and then to 100 K, and relaxed it. r²SCAN at 500 eV (PAW, Γ point, dipole correction) then relaxed it for up to 12 steps, towards 0.12 eV/Å. Atoms tagged 0 stayed where the potentials put them, and those tagged 2 moved as one body. The undoped stacks' and crystalline oxides' values were calculated beforehand in the DFT code, with the same PAW files. A threshold shift is the vacuum step of a blank, which is the same stack with a layer of HfO₂, less this stack's.", "check_against_measurements": "This method missed its check: for six elements, differences between mean shifts were 0.32 V off, where 0.25 was allowed and predicting no change gives 0.44. That supports a large change's direction, and not its size. The other quantities are unchecked.", "limits": "There is no silicon channel, gate metal or fixed charge, and the layer was put at the interface by hand. The potentials have no explicit long-range electrostatics. PET-MAD's energies favour large dipoles more than r²SCAN's do, so it probably exaggerates differences between layers. The slab's free faces can set its gap. The melt's height is fixed by an assumed volume for each oxide, which the added thickness mostly repeats.", "note": "This is one small glass. Its step scatters from glass to glass by 0.6 to 1.2 V, depending on the layer, so only the mean of many is a prediction. A state's shares are as the DFT code divides it among the atoms, and another division would give other shares.", "zero_of_the_shifts": "The blank only adds HfO₂ to HfO₂, which should shift nothing, yet its vacuum step lies 0.26 ± 0.05 V from that of the stack with no layer, for an unknown cause. So the zero of these shifts is unsure by about that much, and those from the blank were mostly more negative than the measured ones. This layer's mean shift is negative from the blank and positive from the stack with no layer, so the calculation doesn't show which way it moves a threshold.", "threshold_shift_of_all_cells_V": {"mean": -0.189, "standard_error": 0.071, "cells": 127, "mean_from_the_stack_with_no_layer": 0.075}, "r2SCAN": {"vacuum_step_hafnia_less_silica_eV": -1.648, "slab_gap_eV": 3.893, "highest_filled_state_shares": {"O": 0.95, "Si": 0.0, "Hf": 0.05, "B": 0.0, "Ta": 0.0}, "lowest_empty_state_shares": {"O": 0.35, "Si": 0.0, "Hf": 0.08, "B": 0.0, "Ta": 0.56}, "threshold_shift_V": -0.177, "largest_force_left_eV_per_angstrom": 0.084, "dopants": {"B": {"effective_coordination_number": 3.4, "oxygen_bond_angstrom": 1.418, "share_of_its_oxygens_on_Si": 0.0, "share_of_its_oxygens_on_Hf": 0.71}, "Ta": {"effective_coordination_number": 4.83, "oxygen_bond_angstrom": 1.921, "share_of_its_oxygens_on_Si": 0.26, "share_of_its_oxygens_on_Hf": 0.56}}, "Si_O_Si_bridges": 44, "oxygens_on_one_Si": 8, "O_O_bonds": 0}, "structure_from_the_learned_potentials": {"cell_angstrom": [10.5, 10.5, 30.0], "elements": "O Si O O O O O O Si Si O O O Si O O O Si O O Si O O O Si Si O Si Si Si Si O O O O O O Si Si O Si O Si O O O O O Si Si O O O Si O O O Si O O Si O Si O O Si Si O O O O O Hf O O O Hf O O O O O O O O O Hf O Hf O O O O O O O Hf O O O O O Hf O Hf O O O Hf O Hf Hf Hf O O O Hf O Hf Hf O O O Hf Hf O Hf O Hf O O Hf O O O Hf O Hf Hf Hf O Hf O O B B O O Ta O O O O O O O Ta O O Ta Ta Ta O O O O O Ta O O", "tags": "11000011000111110101000110110001100010001001010111000100100101010110100021211122221122221212212211122111121222221212111121122122212211111212211111111111111111111111111111", "positions_angstrom": [[9.354, 3.819, 12.291], [0.784, 1.284, 9.569], [7.84, 9.416, 5.939], [8.157, 5.403, 7.728], [1.144, 0.239, 6.186], [3.814, 4.537, 5.926], [6.495, 8.92, 10.623], [6.808, 0.926, 9.977], [5.002, 1.686, 6.461], [2.759, 5.348, 6.889], [5.724, 2.92, 5.716], [3.873, 0.862, 12.315], [4.375, 10.34, 9.914], [3.71, 1.078, 10.732], [7.446, 5.527, 11.689], [5.614, 7.265, 12.381], [7.448, 3.324, 9.237], [9.01, 5.233, 11.568], [1.737, 1.59, 8.308], [2.054, 6.404, 17.044], [8.158, 5.497, 6.101], [0.932, 2.723, 5.988], [3.029, 6.828, 6.307], [9.353, 5.071, 10.0], [9.522, 8.103, 11.948], [9.995, 9.21, 8.991], [9.71, 8.496, 10.393], [0.068, 2.772, 11.999], [6.322, 9.556, 6.505], [4.019, 7.942, 6.923], [8.679, 4.283, 8.779], [5.23, 5.615, 10.3], [9.848, 6.509, 12.136], [1.177, 5.092, 6.788], [6.14, 9.698, 8.123], [0.122, 8.522, 5.943], [10.477, 1.315, 12.654], [4.744, 5.787, 8.785], [5.435, 4.437, 6.17], [9.903, 0.354, 9.041], [5.874, 5.796, 11.787], [5.652, 0.36, 5.845], [0.051, 3.935, 6.566], [4.711, 2.408, 10.339], [9.838, 3.474, 7.96], [1.311, 3.579, 12.723], [8.956, 8.503, 7.979], [2.073, 0.911, 10.559], [10.457, 10.453, 13.551], [6.124, 2.288, 9.407], [4.578, 7.365, 8.36], [5.369, 8.294, 6.091], [9.338, 4.465, 5.612], [6.484, 8.624, 12.22], [8.583, 6.984, 5.701], [2.973, 9.179, 6.832], [0.146, 2.535, 10.396], [1.333, 9.26, 6.79], [5.412, 1.902, 8.007], [4.438, 2.665, 14.058], [9.041, 8.372, 6.357], [3.869, 0.234, 15.33], [1.845, 1.586, 6.688], [8.044, 8.344, 12.551], [5.596, 4.886, 7.732], [4.76, 4.209, 14.257], [5.954, 10.068, 9.656], [3.397, 1.702, 6.278], [0.043, 9.074, 12.713], [3.217, 5.222, 8.472], [0.969, 8.95, 8.346], [6.674, 5.241, 5.471], [6.442, 7.785, 24.102], [8.997, 0.065, 14.241], [10.398, 6.046, 24.476], [1.9, 4.227, 18.752], [2.027, 0.608, 16.124], [9.122, 2.544, 20.727], [2.34, 9.542, 24.523], [5.145, 9.534, 24.472], [2.659, 4.287, 22.699], [10.439, 4.298, 22.512], [4.22, 9.318, 20.847], [9.871, 8.049, 18.691], [2.341, 6.037, 24.517], [7.914, 0.788, 22.711], [6.44, 0.786, 24.099], [7.586, 9.539, 24.529], [0.264, 4.313, 20.074], [10.445, 0.789, 22.516], [7.187, 8.132, 19.595], [10.391, 2.55, 24.466], [2.664, 0.787, 22.708], [7.183, 0.331, 19.467], [5.195, 7.779, 22.514], [7.917, 7.792, 22.718], [3.112, 9.378, 19.218], [4.635, 4.92, 18.554], [9.411, 9.485, 20.859], [5.188, 4.284, 22.506], [2.334, 2.542, 24.518], [1.827, 9.301, 17.116], [8.245, 9.473, 18.517], [1.47, 9.774, 20.408], [2.86, 2.406, 18.987], [10.447, 7.803, 22.523], [7.498, 4.79, 17.739], [7.911, 4.293, 22.706], [3.779, 6.036, 22.989], [7.582, 2.539, 24.517], [9.029, 6.042, 23.002], [1.191, 4.291, 24.096], [2.876, 5.988, 18.961], [5.194, 0.781, 22.511], [7.767, 10.231, 16.758], [5.144, 6.03, 24.468], [5.435, 7.669, 20.429], [1.2, 2.443, 20.375], [0.27, 7.814, 20.527], [8.112, 6.321, 19.024], [5.14, 2.537, 24.465], [5.677, 4.417, 15.584], [6.3, 3.12, 19.38], [1.197, 7.792, 24.106], [1.191, 0.791, 24.1], [4.025, 6.063, 20.83], [3.78, 9.538, 22.994], [7.587, 6.035, 24.527], [9.024, 2.542, 22.992], [6.618, 5.847, 20.33], [10.396, 9.55, 24.487], [3.775, 2.538, 22.988], [3.873, 2.824, 20.702], [9.931, 7.832, 16.011], [6.994, 2.204, 17.159], [7.927, 2.046, 19.104], [4.291, 7.729, 18.775], [6.437, 4.286, 24.094], [0.131, 0.736, 20.502], [9.033, 9.542, 23.006], [2.665, 7.79, 22.711], [5.244, 4.344, 20.469], [1.353, 5.907, 20.54], [9.32, 6.178, 20.738], [10.349, 1.603, 17.621], [8.712, 7.178, 16.239], [1.259, 1.582, 17.871], [9.666, 0.621, 18.672], [5.723, 3.637, 17.332], [9.897, 5.355, 18.317], [3.483, 0.573, 18.418], [1.216, 10.379, 14.521], [5.817, 9.736, 13.15], [6.624, 1.324, 14.546], [7.894, 7.566, 17.254], [0.376, 4.704, 15.614], [9.163, 4.42, 16.57], [10.138, 1.1, 16.331], [2.015, 2.472, 15.314], [1.706, 4.022, 14.521], [0.844, 7.753, 17.286], [8.179, 1.111, 15.58], [9.646, 2.868, 17.96], [5.292, 4.757, 12.852], [8.648, 3.078, 15.424], [3.315, 4.974, 14.55], [1.773, 7.752, 19.109], [4.901, 0.789, 13.914], [4.105, 2.77, 17.33], [8.551, 5.974, 15.618]]}, "structure_after_r2SCAN": {"cell_angstrom": [10.5, 10.5, 30.0], "elements": "O Si O O O O O O Si Si O O O Si O O O Si O O Si O O O Si Si O Si Si Si Si O O O O O O Si Si O Si O Si O O O O O Si Si O O O Si O O O Si O O Si O Si O O Si Si O O O O O Hf O O O Hf O O O O O O O O O Hf O Hf O O O O O O O Hf O O O O O Hf O Hf O O O Hf O Hf Hf Hf O O O Hf O Hf Hf O O O Hf Hf O Hf O Hf O O Hf O O O Hf O Hf Hf Hf O Hf O O B B O O Ta O O O O O O O Ta O O Ta Ta Ta O O O O O Ta O O", "tags": "11000011000111110101000110110001100010001001010111000100100101010110100021211122221122221212212211122111121222221212111121122122212211111212211111111111111111111111111111", "positions_angstrom": [[9.38, 3.806, 12.288], [0.802, 1.28, 9.579], [7.84, 9.416, 5.939], [8.157, 5.403, 7.728], [1.144, 0.239, 6.186], [3.814, 4.537, 5.926], [6.495, 8.897, 10.608], [6.812, 0.918, 9.976], [5.002, 1.686, 6.461], [2.759, 5.348, 6.889], [5.724, 2.92, 5.716], [3.908, 0.861, 12.351], [4.386, 10.334, 9.943], [3.731, 1.076, 10.764], [7.463, 5.498, 11.655], [5.619, 7.227, 12.372], [7.448, 3.324, 9.237], [9.028, 5.212, 11.556], [1.737, 1.59, 8.308], [2.254, 6.302, 17.16], [8.158, 5.497, 6.101], [0.932, 2.723, 5.988], [3.029, 6.828, 6.307], [9.373, 5.058, 9.993], [9.527, 8.069, 11.938], [9.995, 9.21, 8.991], [9.727, 8.497, 10.396], [0.058, 2.716, 12.017], [6.322, 9.556, 6.505], [4.019, 7.942, 6.923], [8.679, 4.283, 8.779], [5.22, 5.584, 10.31], [9.866, 6.482, 12.122], [1.177, 5.092, 6.788], [6.14, 9.698, 8.123], [0.122, 8.522, 5.943], [10.309, 1.227, 12.552], [4.744, 5.787, 8.785], [5.435, 4.437, 6.17], [9.903, 0.354, 9.041], [5.892, 5.753, 11.792], [5.652, 0.36, 5.845], [0.051, 3.935, 6.566], [4.73, 2.404, 10.352], [9.838, 3.474, 7.96], [1.313, 3.375, 12.858], [8.956, 8.503, 7.979], [2.094, 0.905, 10.57], [10.417, 10.424, 13.52], [6.13, 2.282, 9.406], [4.578, 7.365, 8.36], [5.369, 8.294, 6.091], [9.338, 4.465, 5.612], [6.491, 8.582, 12.198], [8.583, 6.984, 5.701], [2.973, 9.179, 6.832], [0.198, 2.548, 10.408], [1.333, 9.26, 6.79], [5.412, 1.902, 8.007], [4.586, 2.606, 14.115], [9.041, 8.372, 6.357], [3.854, 0.112, 15.316], [1.845, 1.586, 6.688], [8.048, 8.309, 12.531], [5.596, 4.886, 7.732], [4.878, 4.158, 14.326], [5.958, 10.06, 9.658], [3.397, 1.702, 6.278], [0.034, 9.012, 12.751], [3.217, 5.222, 8.472], [0.969, 8.95, 8.346], [6.674, 5.241, 5.471], [6.66, 7.684, 24.229], [9.034, 0.007, 14.346], [10.616, 5.946, 24.603], [2.11, 4.104, 18.866], [1.983, 0.506, 16.104], [9.339, 2.484, 20.846], [2.558, 9.442, 24.65], [5.363, 9.433, 24.599], [2.877, 4.186, 22.826], [10.657, 4.198, 22.639], [4.396, 9.181, 20.985], [10.068, 7.954, 18.823], [2.559, 5.936, 24.644], [8.133, 0.688, 22.838], [6.659, 0.685, 24.226], [7.805, 9.438, 24.656], [0.476, 4.183, 20.174], [10.664, 0.689, 22.642], [7.37, 8.03, 19.743], [10.609, 2.449, 24.593], [2.883, 0.687, 22.835], [7.406, 0.271, 19.634], [5.414, 7.679, 22.641], [8.135, 7.692, 22.845], [3.318, 9.262, 19.353], [4.849, 4.834, 18.66], [9.609, 9.387, 20.975], [5.406, 4.184, 22.633], [2.553, 2.441, 24.645], [1.978, 9.212, 17.165], [8.433, 9.384, 18.7], [1.666, 9.654, 20.535], [3.064, 2.265, 19.115], [10.665, 7.703, 22.65], [7.706, 4.664, 17.886], [8.129, 4.193, 22.833], [3.997, 5.936, 23.116], [7.8, 2.438, 24.644], [9.247, 5.942, 23.129], [1.409, 4.19, 24.222], [3.064, 5.874, 19.058], [5.412, 0.68, 22.638], [7.964, 10.129, 16.934], [5.362, 5.929, 24.595], [5.62, 7.546, 20.559], [1.414, 2.318, 20.504], [0.477, 7.696, 20.648], [8.3, 6.219, 19.158], [5.358, 2.437, 24.592], [5.782, 4.332, 15.679], [6.492, 3.029, 19.503], [1.415, 7.692, 24.233], [1.41, 0.69, 24.227], [4.215, 5.951, 20.952], [3.998, 9.437, 23.121], [7.805, 5.935, 24.654], [9.243, 2.442, 23.119], [6.814, 5.737, 20.458], [10.615, 9.45, 24.614], [3.993, 2.438, 23.115], [4.071, 2.736, 20.827], [10.102, 7.686, 16.144], [7.192, 2.117, 17.293], [8.128, 1.982, 19.224], [4.489, 7.618, 18.901], [6.655, 4.186, 24.221], [0.342, 0.619, 20.628], [9.251, 9.442, 23.133], [2.884, 7.689, 22.838], [5.431, 4.241, 20.595], [1.551, 5.794, 20.636], [9.525, 6.076, 20.858], [10.545, 1.474, 17.76], [8.879, 7.052, 16.378], [1.468, 1.428, 17.984], [9.869, 0.528, 18.804], [5.893, 3.558, 17.438], [10.098, 5.27, 18.413], [3.78, 0.472, 18.691], [1.228, 10.467, 14.421], [5.847, 9.701, 13.138], [6.631, 1.128, 14.79], [8.073, 7.443, 17.402], [0.531, 4.629, 15.704], [9.347, 4.317, 16.689], [10.305, 0.969, 16.462], [2.206, 2.428, 15.495], [1.828, 3.912, 14.603], [1.029, 7.648, 17.404], [8.246, 1.019, 15.731], [9.879, 2.764, 18.079], [5.393, 4.722, 12.915], [8.823, 2.955, 15.548], [3.422, 4.898, 14.586], [1.963, 7.643, 19.208], [4.93, 0.71, 13.965], [4.316, 2.654, 17.468], [8.691, 5.854, 15.744]]}, "run_times": ["melt and quench of 2 cells with the learned potential PET-MAD, 64 runs (170 atoms): 2,229 to 7,857 s each on 4 vCPUs (AMD EPYC, Intel Xeon).", "r²SCAN relaxation, 128 runs (170 atoms): 117 to 1,176 s each on 16 vCPUs (AMD EPYC, Intel Xeon).", "HSE06 single point, 4 runs (170 atoms): 427 to 1,407 s each on 16 vCPUs (AMD EPYC, Intel Xeon)."]}